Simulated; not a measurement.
{"formula": "HgCdTe2", "space_group": "P-4m2", "property": "point defect", "of": {"defect": "Te vacancy"}, "method": {"name": "DD-RSH-CAM supercell at one k-point, with the atoms held where r²SCAN+rVV10 left them after a search in PBEsol, and corrected for its size", "program": "VASP 6.6.1, with our DFT code for the band gap and the permittivities, and pydefect 0.10.1 for the correction", "known_error": "Seven anion vacancies' levels were 0.2 eV from measured ones on average."}, "notes": ["The remaining notes are on the crystal's structure and ground state.", "The ground state's two gaps alone don't show whether spin–orbit coupling has inverted the bands.", "With spin–orbit coupling a gap in r²SCAN+rVV10 is usually too narrow, unless the bands are inverted, so it needn't be nearer the real one than the gap without."], "caution": "Some of these results are doubtful; see the notes after them.", "structure": {"cell": {"a": 4.615, "c": 6.511}, "sites": [["Hg", "1a", 0, 0, 0], ["Cd", "1c", 0.5, 0.5, 0.5], ["Te", "2g", 0, 0.5, 0.2511]], "relaxed_in": "r²SCAN+rVV10", "starting_structure": "an ordered model of a disordered alloy, made by putting other elements into a structure from the Materials Project or the Crystallography Open Database and relaxing it with the learned potential PET-OMat"}, "values": {"host_band_gap_eV": 0.96, "stable_charges": [2, 0], "further_charges_may_be_stable": true, "transition_levels": [{"charges": "+2/0", "above_valence_band_eV": 0.64, "below_conduction_band_eV": 0.32}]}, "ground_state": {"method": "r²SCAN+rVV10", "program": "our DFT code", "energy_above_hull_meV_per_atom": 5, "magnetic_order": "none"}, "notes_on_the_results": {"notes": ["Charges from +2 to 0 were calculated, in a supercell of 48 atoms whose images lie 12.2 Å apart. There, at one mean-value k-point, away from Γ, VASP relaxed eight defect structures with PBEsol, and then, with r²SCAN+rVV10, the best at each charge that the defect held. A relaxation stops, often at its first step in the second functional, once it is predicted to gain under 4 meV more in the first or 8 meV in the second, and that gain is counted. One that runs out of steps may have up to 50 meV left. The size correction (after Kumagai and Oba) uses a static permittivity of 15.3 to 17.5 by axis. Across a direct gap of only 0.34 eV that permittivity may be too large, and so the correction too small.", "VASP then ran DD-RSH-CAM on two of the defect's structures and on the perfect cell, with the atoms held. Those are the states that were stable in r²SCAN or might become so, and the hybrid hasn't tested any other charge. The valence-band top is the perfect cell's highest level, moved by r²SCAN's step from its k-point to the true top, and the gap of 1.0 eV is DD-RSH-CAM's by our DFT code. These values leave out spin–orbit coupling, which narrows the ground state's gap by 0.24 eV. DD-RSH-CAM's share of exact exchange falls from 100% at short range to 9% at long range, which is the inverse of the crystal's electronic permittivity, and is half way between at 0.4 Å.", "As the Fermi level rises through the gap, the defect's charge goes from +2 to 0. (+2/0) lies 0.64 eV above the valence-band top and 0.32 eV below the conduction-band bottom. It takes more than one electron at once (negative U), and there the charge +1 lies 0.31 eV higher by a hydrogen-like estimate. No negative state was found to be stable in the gap.", "Counting from the valence-band top, the study from r²SCAN+rVV10's energies, in HSE06's gap of 0.7 eV, has (+2/0) at 0.34 eV. That puts (+2/0) 0.38 eV below HSE06's conduction-band bottom.", "At a charge of +2, its 2 nearest Cd (at first 2.82 Å away) move about 0.65 Å outwards, and its 2 nearest Hg (at first 2.83 Å away) move about 0.7 Å outwards. At a charge of 0, one Hg atom nearby moves 2.5 Å, into the empty site, and then has 2 Cd at 3.13 to 3.37 Å and 1 Hg at 3.38 Å.", "No run was made at a negative charge, since the search stops where PBEsol shows no level of the defect's own for more electrons, so such a state isn't ruled out.", "At a charge of 0 it has in effect become Hg on Te's site beside a vacancy of Hg. No barrier to that change was calculated, so a plain vacancy may persist, with other levels. Only the nearest neighbours are listed, so longer bonds may be left out.", "Another form of this crystal is 1 meV per atom lower, so this one may be unstable to a distortion that this supercell can't hold.", "The remaining notes are on the crystal's structure and ground state.", "In r²SCAN+rVV10, a gap as narrow as this crystal's is often half the real one, or less."]}, "run_times": {"this_property": ["Our DFT code, r²SCAN DFPT permittivity and Born charges with their ground state (4 atoms, 256 k-points, 1,372-point k-mesh for the density and further k-points of its own for the field's response): 79 s on 4 vCPUs (AMD EPYC).", "Our DFT code, RPA@r²SCAN dielectric matrix at one q-point with its ground state (4 atoms, 4 k-points, 1,245 empty bands, 150 eV screening cutoff): 13 s on 16 vCPUs (AMD EPYC).", "Our DFT code, DD-RSH-CAM single point (4 atoms, 108 k-points): 35 s on 16 vCPUs (AMD EPYC).", "Our DFT code, r²SCAN single point, 2 runs (4 atoms): 6 s (64 k-points) and 9 s (256 k-points) on 4 vCPUs (AMD EPYC).", "Our DFT code, r²SCAN single point with band energies, 4 runs (4 atoms): from 7 s (150 k-points, bands at 3 k-points) to 12 s (150 k-points, bands at 90 k-points) on 4 vCPUs (AMD EPYC), summing to 34 s.", "Our DFT code, HSE06 single point (4 atoms, 108 k-points): 16 s on 16 vCPUs (AMD EPYC).", "Our DFT code, r²SCAN DFPT Γ-point phonons, permittivity and Born charges with their ground state (4 atoms, 256 k-points, 1,372-point k-mesh for the density and further k-points of its own for the field's response): 25 s on 16 vCPUs (AMD EPYC).", "pydefect, finite-size charge corrections, 8 runs: 2 to 4 s each on 4 vCPUs (AMD EPYC), summing to 24 s.", "Its runs, timed or not, include those on the perfect crystal, and the semilocal search for the defect's structures."]}}